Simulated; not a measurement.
{"formula": "NbC", "space_group": "Fm-3m", "property": "relaxed structure and ground state", "method": {"name": "OFR2", "program": "VASP 6.6.1", "in_general": "The crystal is relaxed with density functional theory in VASP, a plane-wave PAW code, using OFR2, a meta-GGA functional that takes the density's Laplacian in place of the orbitals' kinetic energy, with spin. DFT starts from a learned potential's guess (PET-MAD or PET-OMat) where that lies near the starting structure, and from the starting structure too where the guess goes far. A few collinear magnetic orders are tried wherever a moment survives, and the relaxation keeps the starting symmetry unless such an order lowers it. All this is at 0 K, for perfectly ordered crystals, without zero-point energy, spin–orbit coupling, a Hubbard U or long-range dispersion forces. VASP gives the energies, forces and stresses, and our own optimiser moves the atoms and the cell, with the stress corrected for the finite cutoff. In our tests 14 of 17 magnets with up to four atoms gave a result, for 4 to 38 core-hours each, and most larger ones hadn't after three hours on 16 CPUs. Its stress missed its energy's slope by enough to move the volumes of elemental H, Mn and Fe by 4 to 5%, and its forces on Zr were noisy by up to 0.08 eV/Å. Two elements that it doesn't take here converged in it to energies that seem too low by over 0.1 eV per atom, and a compound could do the same.", "caveats": ["In our tests this functional took one or more elements, which it isn't run on, to energies that seem too low by over 0.1 eV per atom. A compound could do the same."]}, "values": {"volume_Å3_per_atom": 11.21, "density_g_per_cm3": 7.77, "formation_energy_eV_per_atom": -0.68, "band_gap_eV": 0.0, "magnetic_order": "none"}, "structure": {"cell": {"a": 4.476}, "sites": [["Nb", "4a", 0, 0, 0], ["C", "4b", 0.5, 0.5, 0.5]], "relaxed_in": "OFR2", "starting_structure": "a measured one from the Crystallography Open Database", "before_relaxation": {"space_group": "Fm-3m", "cell": {"a": 4.469}, "sites": [["Nb", "4a", 0, 0, 0], ["C", "4b", 0.5, 0.5, 0.5]]}}, "measured": ["Measured at an unlisted temperature: a = 4.469 Å (Wyckoff, Crystal Structures, volume 1, 1963; COD 9008682). The relaxed volume is 0.5% larger."], "notes_on_the_results": {"notes": ["Relaxed NbC: space group Fm-3m, 2 atoms in the primitive cell, 11.21 Å³ per atom, 7.77 g/cm³", "Neighbours: Nb has 6 C at 2.24 Å and 12 Nb at 3.17 Å [NbC₆ octahedron]. C has 6 Nb at 2.24 Å.", "Formation energy: −0.680 eV per atom, from bcc Nb (space group Im-3m) and graphite (space group P6_3/mmc).", "Magnetism: no moments. No lower state came from starting with parallel spins.", "Band gap (OFR2): none, so it is a metal. The density of states at the Fermi level, averaged over about 0.1 eV, is 0.37 per eV per atom."]}, "run_times": {"this_calculation": ["VASP, OFR2 single point, 3 runs (2 atoms, light settings): from 65 s (12×12×12 k-mesh) to 82 s (12×12×12 k-mesh, spin-polarised) on 4 vCPUs (Intel Xeon), summing to 3.6 min.", "The learned potential PET-OMat, finite-difference Hessian to precondition DFT's relaxation, 2 runs (2 atoms): 9 to 10 s each on 4 vCPUs (AMD EPYC).", "VASP, OFR2 relaxation, 2 runs (2 atoms, 3 steps): 2.1 min (2,000 k-points) and 2.2 min (17×17×17 k-mesh) on 4 vCPUs.", "VASP, OFR2 single point with band energies (2 atoms, 2,000 k-points, bands at 177 k-points): 82 s on 4 vCPUs (Intel Xeon).", "Together these used 38 vCPU-minutes."]}}